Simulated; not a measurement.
{"material": "HfO2 with La on 6.25% of the cation sites and compensating vacancies on 1.56% of the O sites, with the dopants filling adjacent cation planes in turn, normal to the polar phase's c axis, stress-free", "series": ["HfO2 with 2 La on cation sites and 1 anion vacancy, in a cell of 32 formula units, stress-free: the dopants' arrangement changes", "HfO2 with 2 X on cation sites and 1 anion vacancy, in a cell of 32 formula units, with the dopants filling adjacent cation planes in turn, normal to the polar phase's c axis, stress-free: the element X changes", "HfO2 with 2n La on cation sites and n anion vacancies, in a cell of 32 formula units, with the dopants filling adjacent cation planes in turn, normal to the polar phase's c axis, stress-free: the number n changes"], "method": "Plane-wave PAW DFT in our DFT code, with static nuclei, in a neutral periodic cell of 32 formula units, Hf30La2O63. Structures were searched with the learned potential PET-MAD, which also proposed the steps, and relaxed on r²SCAN+rVV10's forces at the k-point (¼, ¼, ¼). Values in r²SCAN, PBEsol and LDA are each relaxed again in that functional, on its own lattice, and HSE06's are single points on the r²SCAN+rVV10 structures. Energies, gaps and charges are taken on four k-points that include Γ, after a search for lower electronic states, which also tries spin in the main method, and in the others if the gap is narrow. A gap is between the last filled and the first empty level there, a defect's included. The smooth cutoff is centred at 570 eV, or 510 eV in HSE06. The cell's edges are free and its angles held, but for the monoclinic phase's own. The polar phase's long axis is a, its polar and spacer layers alternate along b, and its polar axis is c. Space groups are those of the pure oxides. Each phase was tested for a plateau by relaxing its atoms further, towards 0.001 eV/Å, and then its cell if they moved, and any fall of over 0.5 meV per formula unit was kept. Coordinations are Hoppe's effective ones, with their weighted bond lengths. PET-MAD tried each compensating vacancy or guest anion on each site in turn, separately in each stress-free phase. The search for the tetragonal phase leans against forms in which Hf and Zr lose their eighth bond, and of two searches for a sevenfold phase, one that keeps it whole is preferred to one that half collapses. Two cells' levels are lined up by the mean electrostatic potential at their O atoms. There is no vibrational, surface or interface energy.", "known_errors": ["The checks against measurements give mean differences, for r²SCAN+rVV10 unless another method is named. Our marks were set beforehand. A value's is in brackets, and changes between compositions or stresses have to be within 50% of their size, with 80% going the right way.", "The polar phase's lattice constants, against measured ones of HfO2 with Ce, Y or Zr and of ZrO2: 0.6% off on 16 values (mark 1%). This met our marks.", "The HSE06 gap, against a film of Hf0.5Zr0.5O2: 6% too high on 1 value (mark 10%). This met our marks.", "The tetragonal phase's energy over the monoclinic's at 0 K, against the heats of that change in hot HfO2 and ZrO2: 28% too high on 2 values (mark 30%); the change is 98% off. This missed our marks.", "Whether the dopants with which one lab found a high remanent polarisation (Y, La, Sr, Ba, Nd, Sm and Er) favour polar over monoclinic HfO2, at 6.25%, more than those with a low one (Al, Ga, In, Mg, Co and Ni): 42 of 42 pairs go the right way. This met our marks. The order within either group wasn't tested.", "Which way HfO2's phases move with more Y, Sr, Ba, Mg or Ce, against experiment: 5 of 6 go the right way. This met our marks. The wrong one is Mg's.", "Other dopants weren't checked, nor the effects of vacancies or strain.", "VASP's r²SCAN+rVV10 differs by 6% on 23 energies (of 36 meV per formula unit on average).", "In undoped crystals, on 33 energies (of 47 meV per formula unit on average), the differences from the RPA are 6% for r²SCAN+rVV10, 33% for r²SCAN, 13% for PBEsol, 35% for LDA and 50% for HSE06.", "A doped cell's stress-free phases are searched twice, the second time harder. So a lower form may remain.", "Another quasi-random arrangement of the dopants changed 84 energies between phases by 24% on average, and 28 meV per formula unit at most."], "doubts": ["Some of these results are doubtful; see the notes after them."], "energy_over_the_polar_phase_meV_per_formula_unit": {"monoclinic (P2₁/c)": {"r²SCAN+rVV10": -12.6, "r²SCAN": -30.6, "PBEsol": -30.5, "LDA": -17.4, "HSE06": -41.0, "methods_agree_on_the_sign": "yes"}, "antipolar orthorhombic (Pbca)": {"r²SCAN+rVV10": -16.7, "r²SCAN": -13.6, "PBEsol": -14.2, "LDA": -15.8, "HSE06": -11.7, "methods_agree_on_the_sign": "yes"}, "tetragonal (P4₂/nmc)": {"r²SCAN+rVV10": 7.1, "r²SCAN": 8.6, "PBEsol": 5.1, "LDA": 0.1, "HSE06": 4.5, "methods_agree_on_the_sign": "too close to tell"}, "non-polar orthorhombic (Pbcn)": {"r²SCAN+rVV10": 61.8, "r²SCAN": 20.9, "PBEsol": 59.4, "HSE06": -0.1, "methods_agree_on_the_sign": "too close to tell among these, but there is no value in LDA"}}, "lowest_of_these": {"r²SCAN+rVV10": "antipolar", "r²SCAN": "monoclinic", "PBEsol": "monoclinic", "LDA": "monoclinic or antipolar (within 2 meV)", "HSE06": "monoclinic"}, "changes": {"from": "HfO2 with La on 6.25% of the cation sites and compensating vacancies on 1.56% of the O sites, stress-free", "the polar phase's own energy, in meV per formula unit": {"r²SCAN+rVV10": -0.3, "r²SCAN": 1.2, "PBEsol": -0.1, "LDA": -1.8, "HSE06": 1.9, "methods_agree_on_the_sign": "too close to tell"}, "the monoclinic (P2₁/c) phase's energy over the polar phase's, in meV per formula unit": {"r²SCAN+rVV10": 4.2, "r²SCAN": 1.6, "PBEsol": 2.1, "LDA": 3.9, "HSE06": -1.2, "methods_agree_on_the_sign": "too close to tell"}, "the antipolar orthorhombic (Pbca) phase's energy over the polar phase's, in meV per formula unit": {"r²SCAN+rVV10": -5.7, "r²SCAN": -6.2, "PBEsol": -5.5, "LDA": -5.2, "HSE06": -6.2, "methods_agree_on_the_sign": "yes"}, "the tetragonal (P4₂/nmc) phase's energy over the polar phase's, in meV per formula unit": {"r²SCAN+rVV10": -25.8, "r²SCAN": -24.9, "PBEsol": -22.4, "LDA": -21.3, "HSE06": -23.1, "methods_agree_on_the_sign": "yes", "note": "In the other case the tetragonal cell has lost many of its eighth bonds."}, "the non-polar orthorhombic (Pbcn) phase's energy over the polar phase's, in meV per formula unit": {"r²SCAN+rVV10": -15.1, "r²SCAN": -15.5, "PBEsol": -13.6, "HSE06": -17.4, "methods_agree_on_the_sign": "yes among these, but there is no value in LDA", "note": "The other case's record lists a doubt on this."}, "the polar phase's gap, in eV": {"r²SCAN+rVV10": -0.29, "r²SCAN": -0.3, "PBEsol": -0.25, "LDA": -0.24, "HSE06": -0.29, "methods_agree_on_the_sign": "yes"}, "the polar phase's last filled and first empty levels, in eV": {"HSE06": [0.0, -0.3]}}, "phases": {"polar orthorhombic (Pca2₁)": {"search": "PET-MAD relaxed 91 starts, of which 91 kept this phase, and r²SCAN+rVV10 refined 8.", "r²SCAN+rVV10": {"a_b_c_A": [5.253, 5.052, 5.075], "volume_per_cation_site_A3": 33.67, "by_element": {"La": {"coordination": 5.9, "bond_A": 2.354, "bader_charge_e": 2.1}, "Hf": {"coordination": 6.7, "bond_A": 2.133, "bader_charge_e": 2.73}, "O": {"coordination": 3.4, "bond_A": 2.137, "bader_charge_e": -1.36}}, "mean_anion_shifts_from_fluorite_A": {"tetragonal_along_a": 0.345, "polar_along_c": 0.293, "antipolar_along_c": 0.294}, "rms_shift_from_the_pure_phase_A": 0.11}, "r²SCAN": {"a_b_c_A": [5.27, 5.065, 5.093]}, "PBEsol": {"a_b_c_A": [5.249, 5.052, 5.074]}, "LDA": {"a_b_c_A": [5.202, 5.012, 5.028]}, "gap_eV": {"r²SCAN+rVV10": 3.69, "r²SCAN": 3.73, "PBEsol": 3.26, "LDA": 3.24, "HSE06": 4.76}, "lowest_sites_found": [{"what": "anion vacancy", "bonded_sites": ["Hf", "La", "La"], "nearest_dopant_A": 2.0}]}, "monoclinic (P2₁/c)": {"search": "PET-MAD relaxed 91 starts, of which 91 kept this phase, and r²SCAN+rVV10 refined 11.", "r²SCAN+rVV10": {"a_b_c_A": [5.28, 5.133, 5.216], "angles_deg": [90.0, 90.0, 99.4], "volume_per_cation_site_A3": 34.87, "by_element": {"La": {"coordination": 5.7, "bond_A": 2.321, "bader_charge_e": 2.09}, "Hf": {"coordination": 6.7, "bond_A": 2.129, "bader_charge_e": 2.72}, "O": {"coordination": 3.4, "bond_A": 2.136, "bader_charge_e": -1.36}}}, "r²SCAN": {"a_b_c_A": [5.32, 5.158, 5.215], "angles_deg": [90.0, 90.0, 99.6]}, "PBEsol": {"a_b_c_A": [5.295, 5.141, 5.208], "angles_deg": [90.0, 90.0, 99.8]}, "LDA": {"a_b_c_A": [5.232, 5.091, 5.173], "angles_deg": [90.0, 90.0, 99.7]}, "gap_eV": {"r²SCAN+rVV10": 3.93, "r²SCAN": 4.02, "PBEsol": 3.53, "LDA": 3.48, "HSE06": 4.99}, "last_filled_and_first_empty_levels'_shifts_from_the_polar_phase_eV": {"HSE06": [0.02, 0.25]}, "lowest_sites_found": [{"what": "anion vacancy", "bonded_sites": ["Hf", "La", "La"], "nearest_dopant_A": 2.1}]}, "antipolar orthorhombic (Pbca)": {"search": "PET-MAD relaxed 91 starts, of which 91 kept this phase, and r²SCAN+rVV10 refined 8.", "r²SCAN+rVV10": {"a_b_c_A": [5.242, 5.026, 5.084], "volume_per_cation_site_A3": 33.49, "by_element": {"La": {"coordination": 6.0, "bond_A": 2.357, "bader_charge_e": 2.11}, "Hf": {"coordination": 6.8, "bond_A": 2.135, "bader_charge_e": 2.73}, "O": {"coordination": 3.4, "bond_A": 2.139, "bader_charge_e": -1.36}}}, "r²SCAN": {"a_b_c_A": [5.253, 5.041, 5.1]}, "PBEsol": {"a_b_c_A": [5.239, 5.026, 5.082]}, "LDA": {"a_b_c_A": [5.196, 4.984, 5.036]}, "gap_eV": {"r²SCAN+rVV10": 3.79, "r²SCAN": 3.85, "PBEsol": 3.39, "LDA": 3.34, "HSE06": 4.89}, "last_filled_and_first_empty_levels'_shifts_from_the_polar_phase_eV": {"HSE06": [-0.06, 0.07]}, "lowest_sites_found": [{"what": "anion vacancy", "bonded_sites": ["Hf", "La", "La"], "nearest_dopant_A": 2.0}]}, "tetragonal (P4₂/nmc)": {"search": "PET-MAD relaxed 107 starts, of which 102 kept this phase, and r²SCAN+rVV10 refined 14.", "r²SCAN+rVV10": {"a_b_c_A": [5.156, 5.097, 5.108], "volume_per_cation_site_A3": 33.56, "by_element": {"La": {"coordination": 7.9, "bond_A": 2.457, "bader_charge_e": 2.16}, "Hf": {"coordination": 6.7, "bond_A": 2.136, "bader_charge_e": 2.73}, "O": {"coordination": 3.4, "bond_A": 2.144, "bader_charge_e": -1.37}}, "rms_shift_from_the_pure_phase_A": 0.41, "share_of_Hf_and_Zr_with_eight_bonds_of_those_that_vacancies_allow": 0.27}, "r²SCAN": {"a_b_c_A": [5.177, 5.109, 5.119]}, "PBEsol": {"a_b_c_A": [5.152, 5.095, 5.104]}, "LDA": {"a_b_c_A": [5.101, 5.052, 5.063]}, "gap_eV": {"r²SCAN+rVV10": 4.68, "r²SCAN": 4.72, "PBEsol": 4.15, "LDA": 4.11, "HSE06": 5.85}, "last_filled_and_first_empty_levels'_shifts_from_the_polar_phase_eV": {"HSE06": [-0.07, 1.02]}, "lowest_sites_found": [{"what": "anion vacancy", "bonded_sites": ["Hf", "Hf", "Hf", "La"], "nearest_dopant_A": 2.1}]}, "non-polar orthorhombic (Pbcn)": {"search": "PET-MAD relaxed 91 starts, of which 91 kept this phase, and r²SCAN+rVV10 refined 7.", "r²SCAN+rVV10": {"a_b_c_A": [5.666, 4.963, 5.213], "volume_per_cation_site_A3": 36.65, "by_element": {"La": {"coordination": 5.5, "bond_A": 2.361, "bader_charge_e": 2.14}, "Hf": {"coordination": 5.8, "bond_A": 2.082, "bader_charge_e": 2.73}, "O": {"coordination": 2.9, "bond_A": 2.088, "bader_charge_e": -1.37}}}, "r²SCAN": {"a_b_c_A": [5.717, 4.957, 5.24]}, "PBEsol": {"a_b_c_A": [5.667, 4.965, 5.209]}, "gap_eV": {"r²SCAN+rVV10": 4.05, "r²SCAN": 4.06, "PBEsol": 3.67, "HSE06": 5.18}, "last_filled_and_first_empty_levels'_shifts_from_the_polar_phase_eV": {"HSE06": [-0.24, 0.18]}, "lowest_sites_found": [{"what": "anion vacancy", "bonded_sites": ["Hf", "La", "La"], "nearest_dopant_A": 2.0}]}}, "r²SCAN+rVV10_structure_of_the_polar_phase": {"cell_A": [[10.506, 0.0, 0.0], [0.0, 10.105, 0.0], [0.0, 0.0, 10.15]], "fractional_positions": {"La": "0.0056 0.9933 0.9997; 0.7474 0.7475 0.0018", "Hf": "0.0183 0.0097 0.5026; 0.9860 0.2428 0.2493; 0.9851 0.2445 0.7517; 0.0159 0.5137 0.0005; 0.0187 0.5039 0.4969; 0.9865 0.7374 0.2597; 0.9897 0.7276 0.7299; 0.2361 0.0093 0.2528; 0.2358 0.0100 0.7503; 0.2633 0.2410 0.9990; 0.2665 0.2401 0.4992; 0.2353 0.5084 0.2486; 0.2354 0.5076 0.7519; 0.2718 0.7429 0.0027; 0.2717 0.7426 0.4996; 0.5179 0.0168 0.9978; 0.5180 0.0097 0.5009; 0.4831 0.2407 0.2504; 0.4822 0.2437 0.7468; 0.5109 0.5031 0.0024; 0.5176 0.5079 0.5008; 0.4851 0.7405 0.2512; 0.4829 0.7417 0.7487; 0.7348 0.0142 0.2511; 0.7332 0.0169 0.7462; 0.7643 0.2462 0.0009; 0.7684 0.2417 0.4998; 0.7341 0.5063 0.2530; 0.7342 0.5074 0.7514; 0.7642 0.7410 0.5023", "O": "0.1347 0.1451 0.1284; 0.1189 0.1450 0.3759; 0.1332 0.1440 0.6237; 0.1246 0.1549 0.8702; 0.0689 0.4112 0.1809; 0.1846 0.4080 0.4290; 0.0658 0.4147 0.6803; 0.1839 0.4168 0.9316; 0.1360 0.6473 0.1255; 0.1212 0.6423 0.3774; 0.1367 0.6430 0.6220; 0.1125 0.6587 0.8765; 0.0793 0.9024 0.2027; 0.1889 0.9135 0.4426; 0.0629 0.9127 0.6979; 0.2003 0.9095 0.9291; 0.3834 0.1060 0.1249; 0.3696 0.1047 0.3768; 0.3837 0.1061 0.6248; 0.3691 0.1058 0.8747; 0.3179 0.3407 0.1791; 0.4342 0.3398 0.4315; 0.3143 0.3419 0.6787; 0.4287 0.3419 0.9257; 0.3819 0.6041 0.1260; 0.3697 0.6050 0.3748; 0.3849 0.6049 0.6251; 0.3609 0.6099 0.8752; 0.3249 0.8421 0.1823; 0.4378 0.8401 0.4314; 0.3177 0.8399 0.6803; 0.4502 0.8376 0.9334; 0.6297 0.1469 0.1249; 0.6185 0.1447 0.3744; 0.6321 0.1479 0.6216; 0.6128 0.1594 0.8722; 0.5675 0.4035 0.1797; 0.6840 0.4097 0.4306; 0.5680 0.4102 0.6786; 0.6869 0.4167 0.9347; 0.6219 0.6325 0.1363; 0.6190 0.6471 0.3806; 0.6357 0.6460 0.6275; 0.6018 0.6286 0.8676; 0.5792 0.9028 0.1739; 0.6879 0.9126 0.4344; 0.5685 0.9115 0.6815; 0.6972 0.9478 0.9328; 0.8749 0.1177 0.1307; 0.8711 0.1036 0.3777; 0.8846 0.1064 0.6241; 0.8602 0.1237 0.8661; 0.8187 0.3449 0.1820; 0.9344 0.3395 0.4290; 0.8169 0.3416 0.6774; 0.9344 0.3456 0.9311; 0.8886 0.6052 0.1311; 0.8658 0.6067 0.3764; 0.8816 0.6011 0.6178; 0.8791 0.6106 0.8657; 0.8383 0.8560 0.1906; 0.9398 0.8321 0.4523; 0.8191 0.8378 0.7045"}}, "notes_on_the_results": {"doubts": ["The cell that is listed as tetragonal is so only on average. It has distorted with the cell's own period, and only 27% of the Hf and Zr that could have eight bonds keep them. An undistorted tetragonal phase would lie higher.", "In LDA, the Pbcn phase relaxed to a structure nearer to the polar phase. It ended 0.11 Å rms from the pure polar phase, with 0 atoms over 0.7 Å from its sites, and 7% of the way to the antipolar phase."]}, "run_times": ["one phase's search with PET-MAD, and its r²SCAN+rVV10 relaxations in our DFT code, 10 runs (95 atoms): 624 to 2,849 s each on 8 vCPUs (AMD EPYC, Intel Xeon).", "tighter r²SCAN+rVV10 relaxations of the phases in our DFT code, 5 runs (95 atoms): 81 to 250 s each on 8 vCPUs (AMD EPYC, Intel Xeon).", "r²SCAN+rVV10 single points in our DFT code, with a search for lower electronic states and Bader charges (95 atoms): 2,260 s on 8 vCPUs (AMD EPYC).", "the phases, bands and saddle relaxed again in r²SCAN, in our DFT code, with steps from PET-MAD (95 atoms): 2,103 s on 8 vCPUs (Intel Xeon).", "tighter r²SCAN relaxations of the phases in our DFT code (95 atoms): 528 s on 8 vCPUs (AMD EPYC).", "r²SCAN single points in our DFT code, with a search for lower electronic states (95 atoms): 1,233 s on 8 vCPUs (AMD EPYC 9755).", "the phases, bands and saddle relaxed again in PBEsol, in our DFT code, with steps from PET-MAD (95 atoms): 4,535 s on 8 vCPUs (Intel Xeon).", "tighter PBEsol relaxations of the phases in our DFT code (95 atoms): 335 s on 8 vCPUs (AMD EPYC).", "PBEsol single points in our DFT code, with a search for lower electronic states (95 atoms): 532 s on 8 vCPUs (Intel Xeon).", "the phases, bands and saddle relaxed again in LDA, in our DFT code, with steps from PET-MAD (95 atoms): 4,345 s on 8 vCPUs (Intel Xeon).", "tighter LDA relaxations of the phases in our DFT code (95 atoms): 244 s on 8 vCPUs (AMD EPYC).", "LDA single points in our DFT code, with a search for lower electronic states (95 atoms): 235 s on 8 vCPUs (AMD EPYC).", "HSE06 single points in our DFT code, with a search for lower electronic states, 3 runs (95 atoms): 14 to 88 s each on one H100.", "r²SCAN+rVV10 single points in our DFT code, with a search for lower electronic states (95 atoms): 411 s on 8 vCPUs (Intel Xeon)."]}